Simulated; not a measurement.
{"formula": "K3Ce3ThSe8", "space_group": "R-3m", "property": "effective masses", "method": {"name": "r²SCAN+rVV10 without spin–orbit coupling or phonons, as the bare bands' conductivity masses, averaged over each edge's carriers at 300 K", "program": "The DFT code and BoltzTraP2 26.3.1"}, "notes": ["A carrier's mass is the harmonic mean over directions.", "The distance to the next band is the least at one k-point, among the states within 0.1 eV of the edge.", "The masses are averaged over magnetic domains.", "A density-of-states mass is that of one band with both spins which would hold as many carriers.", "The moments are held in their order, which a real crystal may have lost at 300 K. Another order, even of nearly the same energy, can halve or double a heavy mass.", "Values are capped at 50 mₑ. A heavier mass is only rough, and the interpolation's noise can make it far too light.", "In reality an actinide's 5f bands are much changed by spin–orbit coupling and by correlation, which are left out, so the figures for any edge that is made of them are only a rough guide.", "Coordinates of k are in the reciprocal axes of the conventional cell.", "The remaining notes are on the crystal's structure and ground state.", "r²SCAN leaves the 4f electron of trivalent Ce at the Fermi level, which can make an insulator a metal. A partly filled 4f shell has several states in r²SCAN, and a calculation can end in one that is up to 0.1 eV per atom above the lowest.", "r²SCAN+rVV10 can choose the wrong magnetic order, or give one to a crystal that really has none."], "caution": "Some of these results are doubtful; see the notes after them.", "structure": {"cell": {"a": 8.694, "c": 22.773}, "sites": [["K", "9d", 0.5, 0, 0.5], ["Ce", "9e", 0.5, 0, 0], ["Th", "3a", 0, 0, 0], ["Se", "6c", 0, 0, 0.2624], ["Se", "18h", 0.1631, 0.8369, 0.0695]], "relaxed_in": "r²SCAN+rVV10", "starting_structure": "a calculated one from the Alexandria database"}, "values": {"electron_mass_mₑ": 17, "electron_masses_by_direction_mₑ": {"in the ab plane": 12, "along c": "over 50"}, "electron_density_of_states_mass_mₑ": 12, "effective_density_of_conduction_states_at_300_K_per_cm3": 1e+21, "conduction_bottom_at": "zone-boundary point k = (0.5, 0, 0.5)", "distance_to_the_next_conduction_band_of_its_spin_eV": 0.0, "distance_to_the_conduction_bottom_of_the_other_spin_eV": 0.04, "hole_mass_mₑ": "over 50", "hole_masses_by_direction_mₑ": {"in the ab plane": "over 50", "along c": "over 50"}, "hole_density_of_states_mass_mₑ": 20, "effective_density_of_valence_states_at_300_K_per_cm3": 2.3e+21, "valence_top_at": "zone-boundary point k = (0, 0.5, 1)", "distance_to_the_next_valence_band_of_its_spin_eV": 0.0, "distance_to_the_valence_top_of_the_other_spin_eV": 0.03}, "ground_state": {"method": "r²SCAN+rVV10", "program": "dft", "energy_above_hull_meV_per_atom": 24, "magnetic_order": "ferrimagnetic", "kind_of_order_is_decided_in_this_method": false}, "notes_on_the_results": {"notes": ["Electrons, whose edge lies at the zone-boundary point k = (0.5, 0, 0.5): 11.7 mₑ in the ab plane and 110 along c, with a harmonic mean of 16.7. Their density-of-states mass, that of one band with both spins which would hold as many carriers as all their valleys do, is 11.9 mₑ. At the edge's own wavevector, the next band of its spin lies 0.03 eV higher. Among the states within 0.1 eV of the edge, that vertical distance falls to zero. The other spin's edge lies about 0.04 eV higher.", "The valence band comes within 0.02 eV of its top at the zone-boundary point k = (0.5, 0, 0.5) too.", "Holes, whose edge lies at the zone-boundary point k = (0, 0.5, 1): 89 mₑ in the ab plane and 2900 along c, with a harmonic mean of 130. Their band comes within 0.02 eV of that edge at the zone-boundary point k = (0.5, 0, 0.5), where the gap counts as direct. Their density-of-states mass, that of one band with both spins which would hold as many carriers as all their valleys do, is 20.3 mₑ. At the edge's own wavevector, the next band of its spin lies 0.06 eV lower. Among the states within 0.1 eV of the edge, that vertical distance falls to zero. The other spin's edge lies about 0.03 eV lower.", "HSE06 puts the conduction bottom at Γ, so the electrons' masses may differ from these.", "HSE06 puts the valence top at Γ, so the holes' masses may differ from these.", "The gap of these bands, 0.96 eV, is well under HSE06's, 3.02, so their edges may be other states than the real ones, or have other shapes.", "The conduction band may be cerium's 4f, which r²SCAN misplaces.", "A check of the slopes at some points suggests that the interpolation makes the electrons about 11% too heavy.", "The remaining notes are on the crystal's structure and ground state.", "The magnetic order is undecided, since the lowest states are too close to rank with confidence.", "Beside the open 4f shell of trivalent Ce, the gap in r²SCAN+rVV10 usually opens at the 4f levels, and one of this size was typically a third of HSE06's in our tests."], "on_the_method": {"known_error": "We have no test on magnets or on bands as narrow as its electrons' and holes', whose masses depend strongly on the functional, and whose real carriers often hop as small polarons."}}, "run_times": {"this_property": ["r²SCAN+rVV10 single point with band energies, 6 runs (15 atoms, 108 k-points, spin-polarised): from 78 s (bands at 39 k-points) to 6.2 min (bands at 274 k-points) on 16 vCPUs, summing to 22 min.", "BoltzTraP2, band interpolation and Boltzmann transport (15 atoms, 18 bands, 393 irreducible k-points): 7 s on 4 vCPUs (AMD EPYC).", "Together these used 5.7 vCPU-hours."]}}